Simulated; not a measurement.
{"formula": "AcGaZrO5", "space_group": "C2/c", "property": "orbital make-up of the electronic states", "method": {"name": "r²SCAN, with Löwdin's projections of the states", "program": "our DFT code", "known_error": "In our tests on 61 crystals, our DFT code and VASP agreed within 0.05 eV on a centre and 1 point on a share nine times in ten, but another choice of orbitals often changes a share by 10 to 60% of itself, and typically moves a centre by 0.1 eV, or by 0.3 for an early metal's d and 0.7 for a metal's p."}, "notes": ["Our DFT code projects the states on free atoms' orbitals, made orthogonal by Löwdin's method, and our own script averages over energy, so counts and shares are approximate.", "A shell's centre is the mean energy of the middle 80% of its filled states, over all its element's atoms, and its marks are the means around their 10% and 90% points. Its count includes its share of the bonds, so a formally empty shell has one too.", "What a shell has below the lowest energy that is counted, as in the 2s bands of N, O and F, is left out, so its count can be short.", "Energies are from the valence-band top, and states are counted down to −12 eV, or −17 for Ga 4s. A shell may have gaps between its marks, so its centre is a mean and needn't be a level. Weight in a distant band can pull a mark far out, and the centre too.", "The shares of the highest filled and the lowest empty state are means over any states that are degenerate with them. Those within 0.3 eV can differ, since a flatter band nearby can outweigh that state.", "The d shell of Ac is wide enough to take in part of the neighbours' states, so its weight in the filled states can be too high.", "The f shell of Ac is empty in the free atom, so its count is mixed in from other states, and its weight in the filled states depends much on the projection.", "The values leave out spin–orbit coupling.", "The remaining notes are on the crystal's structure and ground state.", "The gap in r²SCAN is typically 20 to 30% too narrow, by our tests."], "caution": "Some of these results are doubtful; see the notes after them.", "structure": {"cell": {"a": 6.951, "b": 9.544, "c": 7.52, "beta": 111.51}, "sites": [["Ga", "4e", 0, 0.3174, 0.25], ["Ac", "4e", 0, 0.6657, 0.25], ["Zr", "4a", 0, 0, 0], ["O", "4e", 0, 0.9215, 0.25], ["O", "8f", 0.1053, 0.2056, 0.1065], ["O", "8f", 0.1848, 0.4395, 0.4214]], "relaxed_in": "r²SCAN", "starting_structure": "a calculated one from the Alexandria database"}, "values": {"filled_shells": {"Ga 4s": {"electrons_per_atom": 0.5, "centre_eV": -4.98, "lower_mark_eV": -6.0, "upper_mark_eV": -3.8}, "Ga 4p": {"electrons_per_atom": 0.8, "centre_eV": -2.82, "lower_mark_eV": -3.5, "upper_mark_eV": -1.4}, "Ac 6d": {"electrons_per_atom": 1.0, "centre_eV": -2.12, "lower_mark_eV": -3.8, "upper_mark_eV": -0.7}, "Ac 5f": {"electrons_per_atom": 0.4, "centre_eV": -1.62, "lower_mark_eV": -4.1, "upper_mark_eV": -0.4}, "Zr 4d": {"electrons_per_atom": 1.7, "centre_eV": -2.55, "lower_mark_eV": -4.1, "upper_mark_eV": -1.1}, "O 2p": {"electrons_per_atom": 4.9, "centre_eV": -1.6, "lower_mark_eV": -3.7, "upper_mark_eV": -0.3}}, "shares_within_0.3_eV_of_the_valence_band_top_percent": {"O 2p": 93, "Ac 5f": 1, "Ac 6d": 1, "Zr 4d": 1, "the rest": 4}, "shares_within_0.3_eV_of_the_conduction_band_bottom_percent": {"Zr 4d": 24, "Ga 4s": 18, "O 2p": 6, "Ac 6d": 4, "Ga 4p": 1, "the rest": 47}, "shares_of_the_highest_filled_state_percent": {"O 2p": 95, "Ac 6d": 1, "Zr 4d": 1, "Ac 5f": 1, "the rest": 2}, "shares_of_the_lowest_empty_state_percent": {"Zr 4d": 18, "Ga 4s": 17, "O 2p": 4, "Ac 6d": 3, "the rest": 56}}, "ground_state": {"method": "r²SCAN", "program": "our DFT code", "energy_above_hull_meV_per_atom": 20, "magnetic_order": "none"}, "notes_on_the_results": {"notes": ["The rest of the states lies in shells that aren't named, such as most elements' outer s, or in no orbital, as between the atoms. At the conduction-band bottom it is so large that the named shells are a poor description. Most metals' empty p shells aren't projected on, so their neighbours' counts and shares take in part of that weight."]}, "run_times": {"this_property": ["Our DFT code, r²SCAN single point with density of states (16 atoms, 100 k-points, 968-point k-mesh for the density of states): 51 s on 16 vCPUs (Intel Xeon)."]}}